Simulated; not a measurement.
{"formula": "Cs3LaNp2Te6", "space_group": "C2/m", "property": "effective masses", "method": {"name": "r²SCAN+rVV10 without spin–orbit coupling or phonons, as the bare bands' conductivity masses, averaged over each edge's carriers at 300 K", "program": "The DFT code and BoltzTraP2 26.3.1"}, "notes": ["A carrier's mass is the harmonic mean over directions.", "The distance to the next band is the least at one k-point, among the states within 0.1 eV of the edge.", "The masses are averaged over magnetic domains.", "The moments are held in their order, which a real crystal may have lost at 300 K. Another order, even of nearly the same energy, can halve or double a heavy mass.", "In reality an actinide's 5f bands are much changed by spin–orbit coupling and by correlation, which are left out, so the figures for any edge that is made of them are only a rough guide.", "The remaining notes are on the crystal's structure and ground state.", "A partly filled 5f shell has several states in r²SCAN, and a calculation can end in one that is up to 0.1 eV per atom above the lowest, with another gap and another ranking of the magnetic orders.", "The ground state's moments on neptunium are the spins alone, without the orbital moments that spin–orbit coupling brings. The real moments on neptunium, and their order, may be quite different, or they may vanish.", "With moments on an open 5f shell, the gap in r²SCAN+rVV10 was typically one to two thirds of HSE06's in our tests, both without spin–orbit coupling, which may narrow them.", "With spin–orbit coupling a gap in r²SCAN+rVV10 is usually too narrow, so it needn't be nearer the real one than the gap without.", "r²SCAN+rVV10 can choose the wrong magnetic order, or give one to a crystal that really has none."], "caution": "Some of these results are doubtful; see the notes after them.", "values": {"electron_mass_mₑ": 0.55, "electron_masses_by_direction_mₑ": {"along b": 0.47, "along a": 0.56, "normal to the ab plane": 0.67}, "electron_density_of_states_mass_mₑ": 1.3, "effective_density_of_conduction_states_at_300_K_per_cm3": 3.7e+19, "distance_to_the_next_conduction_band_of_its_spin_eV": 0.1, "hole_mass_mₑ": 5.5, "hole_masses_by_direction_mₑ": {"along b": 2.9, "at 4° from a": 6.8, "at 4° from the normal to the ab plane": 16}, "hole_density_of_states_mass_mₑ": 3.2, "effective_density_of_valence_states_at_300_K_per_cm3": 1.4e+20, "distance_to_the_next_valence_band_of_its_spin_eV": 0.08}, "structure": {"cell": {"a": 8.066, "b": 13.998, "c": 9.265, "beta": 106.98}, "sites": [["Cs", "2a", 0, 0, 0], ["Cs", "4g", 0, 0.3352, 0], ["La", "2d", 0, 0.5, 0.5], ["Np", "4h", 0, 0.1668, 0.5], ["Te", "4i", 0.2265, 0, 0.6958], ["Te", "8j", 0.2349, 0.3309, 0.6969]], "relaxed_in": "r²SCAN+rVV10", "starting_structure": "a calculated one from the Alexandria database"}, "ground_state": {"method": "r²SCAN+rVV10", "program": "dft", "energy_above_hull_meV_per_atom": 0, "magnetic_order": "antiferromagnetic"}, "notes_on_the_results": {"notes": ["The magnetic cell is twice as large as the crystal's primitive cell. That folds the bands, so the next band can be the same one, brought from another wavevector.", "The remaining notes are on the crystal's structure and ground state.", "In its magnetic order, a distortion strains the crystal by up to 0.2%, which is averaged out in the structure that is given.", "The ground state's band edges weren't searched for again with spin–orbit coupling, so its gap with that may be too wide."], "on_the_method": {"known_error": "We have no test on magnets or on bands as narrow as its holes', whose masses depend strongly on the functional, and whose real carriers often hop as small polarons."}}, "run_times": {"this_property": ["r²SCAN+rVV10 single point with band energies, 6 runs (24 atoms, 48 k-points, spin-polarised): from 5.6 min (bands at 36 k-points) to 16 min (bands at 264 k-points) on 16 vCPUs (Intel Xeon), summing to 75 min.", "BoltzTraP2, band interpolation and Boltzmann transport (24 atoms, 32 bands, 695 irreducible k-points): 32 s on 4 vCPUs (AMD EPYC).", "Together these used 20 vCPU-hours."]}}